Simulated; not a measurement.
{"formula": "Re3B", "space_group": "Cmcm", "property": "the bulk modulus, at the volume where the RPA's energy is least", "method": {"name": "the RPA on the bulk modulus, starting from the crystal as relaxed in r²SCAN", "program": "VASP 6.6.1; our DFT code", "by_quantity": ["bulk modulus: RPA"], "in_general": "Exact exchange plus correlation in the random-phase approximation (RPA), on r²SCAN's orbitals (usually PBEsol's with Na), at five volumes, without vibrations. The ground state's method gives the curve's shape. Against measurements listed by Goldzak et al. (2022) and Levämäki et al. (2014), it missed on average by 2% for seven simple insulators, 4% for ten nonmagnetic transition metals and 7% for five soft metals. r²SCAN missed by 3, 8 and 6%. VASP gives the exchange and correlation energies, or our DFT code for a soft metal, and the other repeats them only in a separate check. Our own scripts choose the cells, combine and extrapolate the runs, and fit the curve.", "caveats": ["VASP freezes the 4f shell of Re, which can tilt the RPA's energy with the volume. In our tests at two volumes 15% apart, VASP favoured the smaller more than a second program, our DFT code, did, by 25 meV per atom in HfO₂, 11 in KTaO₃ and 15 in WO₃.", "The error allows for that.", "The error is judged from the energies' scatter and their changes with the settings, and from the error of the volume, on which a modulus depends steeply. It leaves out the RPA's own error.", "This is the usual orthorhombic Re₃B. A monoclinic form has been made under high pressure, of which we have no coordinates."]}, "notes": ["VASP calculated the energy by the RPA, with exact exchange, on r²SCAN's orbitals, at 10.08, 11.14, 12.31, 13.61 and 15.04 Å³ per atom. The cell's shape changes as it does under a slight pressure in r²SCAN. At each volume, r²SCAN relaxed the atoms.", "VASP freezes the 4f shell of Re, which can tilt the RPA's energy with the volume. In our tests at two volumes 15% apart, VASP favoured the smaller more than a second program, our DFT code, did, by 25 meV per atom in HfO₂, 11 in KTaO₃ and 15 in WO₃. The error allows for that.", "The error is judged from the energies' scatter and their changes with the settings, and from the error of the volume, on which a modulus depends steeply. It leaves out the RPA's own error. The calculations went as far as 72 k-points, with reduced cutoffs on the finest mesh."], "values": {"bulk_modulus_by_the_RPA_in_GPa": 388}, "structure": {"cell": {"a": 2.897, "b": 9.341, "c": 7.279}, "sites": [["Re", "4c", 0, 0.0754, 0.25], ["Re", "8f", 0, 0.3665, 0.0646], ["B", "4c", 0, 0.7542, 0.25]], "relaxed_in": "r²SCAN", "starting_structure": "a measured one from the Crystallography Open Database"}, "notes_on_the_results": {"notes": ["Bulk modulus by the RPA: 388 ± 23 GPa, at zero pressure and without vibrations. That is at 12.25 Å³ per atom, where its energy is least.", "From the same cells r²SCAN gives 391 GPa, at its own 12.31 Å³ per atom. The two methods' own moduli differ by no more than the error, so this doesn't settle which is the larger.", "At those volumes the RPA's energy lies 659, 134, 0, 144 and 512 meV per atom above the lowest of them, and r²SCAN's figures are 706, 163, 0, 138 and 504.", "r²SCAN's curve is scaled and tilted to fit the RPA's energies, which scatter about it by 5.8 meV per atom. The symmetry is kept, so nothing here tests whether the crystal is stable."], "on_the_method": {"uncertainty_of_the_calculation": {"bulk modulus": "23 GPa"}}}, "run_times": {"this_calculation": ["Our DFT code, r²SCAN relaxation in a fixed cell, 8 runs (8 atoms, 864 k-points): from 17 s (4 steps) to 25 s (5 steps) on 16 vCPUs, summing to 2.7 min."]}}